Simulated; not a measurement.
{"material": "amorphous Ge₆₃Nb₂₉Ti₈ oxide", "family": "optical oxide films and glasses", "design": {"base": "Ge", "second": "Nb", "second_percent": 29, "third": "Ti", "third_percent": 8, "fourth": null, "fourth_percent": 0}, "nominal_atomic_percent": {"Ge": 20.03, "Nb": 9.22, "O": 68.2, "Ti": 2.54}, "method": "One cell of this glass, which learned potentials quenched from the melt and DFT then relaxed. One cell's values scatter about the glass's. Springs kept the hot anions from pairing. So fast a quench leaves more disorder than a real glass has, and the composition may really crystallise or unmix. VASP then calculated the cells in r²SCAN+rVV10 at one k-point, without spin. A cell counts as relaxed if no force is over 0.15 eV/Å. A learned potential proposes how the ions follow a strain or a field, and directions in which it slides are pinned. That can leave one cell's modulus a fifth too high. The moduli are Voigt's averages, an upper bound. Neighbours are counted within 1.32 times the cation's usual distance to its three nearest anions, and their means are over the cations. The mean bond length averages each kind of bond's median. The formation energy is from the elements' crystals and molecules, whose runs had their own cutoff and k-meshes, with no correction. The electrons' responses are plain r²SCAN's. The spectrum is of independent electrons on a finer mesh, with the empty bands raised by HSE06's shift. Tauc's line is fitted where α is 30,000 to 200,000 per cm, and no gap is given where it ends well below the cells' lowest transitions. The index is at 633 nm, from ε∞ in a finite field, with that spectrum's dispersion.", "check_against_measurements": {"summary": "Against measurements on dense films and bulk glasses of oxides and oxynitrides, this method's mean error, and its root-mean-square error in a change, were: density 1% low and 5% (45 cases); Young's modulus 18% low and 21% (29 cases); index 1% high and 3% (34 cases); dielectric constant κ 3% low and 37% (76 cases); Tauc gap 13% low and 23% (31 cases, and 1 with no value). Over amorphous materials of all sorts, they were 1% high and 2% for 50 bond lengths, and 1% high and 13% for 53 coordination numbers. No formation energy or thermal conductivity was compared.", "properties": {"density": {"bar": "met", "least_change_taken_as_resolved": "12%"}, "Young's modulus": {"bar": "missed, with an error in a change of 21% (23% among films), against a bar of 11% and 64% for predicting no change", "least_change_taken_as_resolved": "26%"}, "refractive index": {"bar": "missed, with an error in a change of 4.1% among films, against a bar of 3.5% and 19% for predicting no change", "least_change_taken_as_resolved": "7%"}, "dielectric constant κ": {"bar": "missed, with an error in a change of 37% (45% among films), against a bar of 15% and 90% for predicting no change", "least_change_taken_as_resolved": "57%"}, "Tauc gap": {"bar": "missed, with an error in a change of 23%, against a bar of 9% and 39% for predicting no change", "least_change_taken_as_resolved": "26%"}, "mean bond length": {"bar": "missed, with an error in a change of 2.7% among films, against a bar of 2% and 22% for predicting no change", "least_change_taken_as_resolved": "4%"}, "mean coordination number": {"bar": "missed, with an error in a change of 13% (15% among films), against a bar of 10% and 69% for predicting no change", "least_change_taken_as_resolved": "17%"}}}, "atoms_in_the_cell": {"Ge": 20, "Nb": 10, "O": 71, "Ti": 3}, "density_g_per_cm3": 3.638, "youngs_modulus_gpa": 47.031, "mean_coordination": 4.455, "mean_bond_length_angstrom": 1.827, "formation_energy_ev_per_atom": -2.203, "bulk_modulus_gpa": 33.144, "shear_modulus_gpa": 18.611, "failures": [], "structure_from_the_learned_potential": {"cubic_cell_side_angstrom": 11.937, "positions_angstrom": {"Ge": [[11.302, 11.611, 4.566], [9.675, 8.924, 4.761], [4.177, 8.719, 2.238], [2.035, 10.518, 5.641], [9.769, 4.717, 5.166], [10.235, 11.529, 9.156], [7.535, 0.561, 9.386], [0.717, 2.945, 0.345], [3.115, 9.159, 9.353], [4.38, 4.417, 9.921], [2.868, 11.437, 0.889], [3.156, 4.013, 2.189], [0.176, 0.46, 11.55], [8.582, 2.659, 11.51], [6.181, 1.384, 6.8], [1.872, 6.738, 2.576], [10.618, 6.582, 2.72], [3.076, 4.942, 7.05], [7.176, 5.288, 11.199], [6.699, 8.671, 4.205]], "Nb": [[10.456, 5.316, 11.384], [11.582, 5.412, 7.987], [2.709, 1.514, 6.95], [9.832, 1.173, 2.215], [3.817, 8.208, 6.115], [0.055, 8.872, 7.573], [5.998, 5.811, 2.398], [7.134, 11.906, 4.068], [4.126, 0.759, 9.857], [11.007, 2.067, 6.961]], "O": [[11.068, 10.331, 8.231], [10.478, 1.215, 8.588], [5.625, 0.544, 3.161], [8.056, 4.914, 5.4], [4.664, 1.108, 7.616], [11.287, 1.019, 3.485], [4.572, 2.701, 10.078], [5.312, 9.456, 3.27], [3.207, 6.384, 6.076], [11.538, 1.586, 0.932], [7.153, 5.816, 0.898], [10.324, 6.444, 1.001], [4.32, 5.009, 8.269], [7.529, 10.221, 3.541], [3.717, 0.541, 11.696], [9.992, 3.522, 10.951], [9.98, 10.56, 4.168], [11.228, 7.353, 8.183], [3.627, 9.958, 5.252], [5.308, 5.404, 4.24], [6.97, 4.184, 2.91], [3.503, 9.833, 1.071], [0.934, 1.914, 10.843], [5.938, 0.161, 9.881], [8.456, 1.117, 10.755], [7.157, 3.54, 11.057], [0.869, 2.262, 6.765], [6.137, 2.586, 5.55], [1.654, 8.882, 6.336], [2.606, 1.402, 8.822], [6.884, 7.27, 3.152], [4.382, 4.992, 1.407], [10.949, 8.784, 5.943], [10.119, 3.034, 5.581], [3.39, 0.877, 5.21], [8.876, 2.558, 1.269], [3.196, 3.342, 6.417], [10.926, 0.35, 6.133], [1.454, 5.16, 7.739], [3.073, 5.129, 10.84], [9.657, 7.853, 3.38], [11.532, 5.702, 9.972], [10.772, 5.667, 6.252], [8.069, 8.631, 5.397], [0.912, 10.819, 4.361], [3.577, 8.02, 10.603], [8.542, 11.113, 9.0], [1.259, 11.196, 0.243], [3.0, 7.888, 3.323], [10.28, 5.043, 3.517], [3.965, 2.924, 3.263], [2.109, 5.081, 3.095], [0.29, 7.193, 3.06], [11.921, 4.465, 0.532], [1.437, 8.952, 8.962], [2.818, 0.284, 2.434], [6.71, 11.877, 5.905], [3.545, 10.833, 9.581], [2.159, 6.878, 0.849], [2.259, 2.937, 1.142], [10.822, 3.757, 8.1], [1.87, 11.656, 6.931], [5.527, 8.099, 5.505], [5.576, 5.635, 10.558], [4.851, 7.406, 1.259], [8.474, 1.159, 3.67], [7.42, 1.668, 8.017], [9.557, 11.634, 1.411], [8.718, 5.872, 10.634], [4.028, 8.594, 7.906], [10.919, 11.454, 10.758]], "Ti": [[3.936, 1.151, 3.538], [6.553, 4.173, 4.647], [3.641, 6.64, 11.782]]}}, "structure_relaxed_by_dft": {"cubic_cell_side_angstrom": 11.866, "positions_angstrom": {"Ge": [[11.145, 11.705, 4.585], [9.548, 8.995, 4.73], [4.131, 8.585, 2.195], [1.941, 10.434, 5.487], [9.589, 4.783, 5.173], [10.219, 11.535, 9.127], [7.517, 0.544, 9.338], [0.719, 2.991, 0.347], [3.108, 8.989, 9.255], [4.306, 4.313, 9.847], [2.882, 11.318, 0.94], [3.206, 3.866, 2.211], [0.183, 0.506, 11.527], [8.592, 2.694, 11.354], [6.159, 1.266, 6.742], [1.879, 6.566, 2.646], [10.512, 6.681, 2.714], [2.985, 4.899, 6.96], [7.139, 5.248, 11.017], [6.662, 8.551, 4.11]], "Nb": [[10.428, 5.387, 11.31], [11.429, 5.529, 7.931], [2.688, 1.459, 6.894], [9.715, 1.381, 2.243], [3.738, 8.129, 5.964], [0.034, 8.893, 7.51], [6.005, 5.673, 2.346], [7.467, 11.725, 4.089], [4.116, 0.652, 9.786], [10.931, 2.2, 7.004]], "O": [[11.144, 10.437, 8.166], [10.411, 1.326, 8.632], [5.903, 0.438, 3.275], [7.874, 4.828, 5.493], [4.643, 0.947, 7.563], [11.241, 1.133, 3.448], [4.564, 2.604, 9.987], [5.304, 9.347, 3.154], [3.16, 6.3, 5.935], [11.382, 1.674, 0.896], [7.146, 5.616, 0.833], [10.287, 6.524, 0.986], [4.188, 4.972, 8.222], [7.561, 9.999, 3.435], [3.702, 0.459, 11.629], [10.019, 3.574, 10.86], [9.639, 10.776, 4.411], [11.003, 7.446, 8.141], [3.537, 9.889, 5.08], [5.223, 5.31, 4.148], [6.967, 4.075, 2.94], [3.373, 9.646, 1.027], [0.965, 1.935, 10.788], [5.94, 0.083, 9.848], [8.467, 1.099, 10.702], [7.18, 3.513, 10.745], [0.87, 2.306, 6.845], [5.993, 2.467, 5.508], [1.605, 8.808, 6.24], [2.591, 1.303, 8.765], [6.913, 7.122, 3.095], [4.377, 4.862, 1.357], [10.861, 8.899, 5.87], [10.129, 3.144, 5.538], [3.459, 0.836, 5.206], [8.771, 2.713, 1.212], [3.17, 3.29, 6.351], [10.835, 0.502, 6.16], [1.347, 5.211, 7.585], [3.002, 4.962, 10.821], [9.786, 8.177, 3.203], [11.523, 5.807, 9.924], [10.585, 5.793, 6.212], [8.016, 8.433, 5.351], [0.723, 10.749, 4.281], [3.544, 7.849, 10.512], [8.55, 11.047, 8.914], [1.208, 11.217, 0.449], [3.004, 7.756, 3.352], [9.923, 5.215, 3.499], [4.137, 2.793, 3.207], [2.185, 4.922, 3.172], [0.305, 6.979, 3.191], [0.028, 4.536, 0.55], [1.42, 8.804, 8.883], [3.07, 0.16, 2.509], [6.852, 11.725, 5.871], [3.531, 10.668, 9.504], [2.153, 6.736, 0.912], [2.211, 2.816, 1.23], [10.638, 3.892, 8.087], [1.763, 11.582, 6.782], [5.46, 8.028, 5.394], [5.49, 5.562, 10.477], [4.827, 7.26, 1.238], [8.515, 1.387, 3.788], [7.373, 1.653, 7.967], [9.251, 11.719, 1.619], [8.689, 5.9, 10.522], [3.974, 8.478, 7.769], [10.899, 11.373, 10.732]], "Ti": [[4.193, 1.036, 3.593], [6.437, 4.069, 4.644], [3.598, 6.49, 11.724]]}}, "run_times": ["melt and quench on the learned potential PET-MAD-S 1.6 (with VASP's single points, to correct its pressure), 6 runs (97 to 104 atoms): 5,873 to 10,178 s each on 4 vCPUs (AMD EPYC).", "r²SCAN+rVV10 relaxation in VASP, 6 runs (97 to 104 atoms): 486 to 2,665 s each on 16 vCPUs (AMD EPYC, Intel Xeon).", "r²SCAN response to a field in VASP, 4 runs (97 to 101 atoms): 1,785 to 3,985 s each on 16 vCPUs (AMD EPYC, Intel Xeon).", "r²SCAN+rVV10 force constants in VASP, 4 runs (97 to 101 atoms): 1,214 to 1,612 s each on 16 vCPUs (AMD EPYC, Intel Xeon).", "r²SCAN+rVV10 elastic constants in VASP, 6 runs (97 to 104 atoms): 1,967 to 3,365 s each on 16 vCPUs (AMD EPYC, Intel Xeon).", "HSE06 levels in VASP, 4 runs (97 to 101 atoms): 281 to 357 s each on 16 vCPUs (AMD EPYC, Intel Xeon).", "r²SCAN optical spectrum in VASP, 4 runs (97 to 101 atoms): 788 to 1,480 s each on 16 vCPUs (AMD EPYC).", "r²SCAN response to a field in VASP (again, by damped steps, as the Born charges had missed their sum rule), 3 runs (97 to 101 atoms): 3,326 to 5,473 s each on 16 vCPUs (AMD EPYC, Intel Xeon)."]}